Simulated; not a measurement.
{"formula": "Ca4Rh3H12", "space_group": "Im-3m", "property": "surface energy and work function", "of": {"face": "(1 1 0)", "terminations": ["half a plane of H, with 2 H at 0.09 Å and Ca2Rh2H2 at 1.28 Å beneath it as cut", "half a plane of H, with Ca2RhH2 at 1.28 Å beneath it as cut"]}, "method": {"name": "r²SCAN on a slab", "program": "dft", "known_error": "In our r²SCAN tests, work functions were 0.2 eV too low on average and up to 0.7 (37 faces of 16 crystals), and five elements' mean surface energies within 21% of measurement; compounds' are untested."}, "notes": ["The surface stress is rough: in our test on one face of a metal, it went from 0.8 to 1.9 N/m with the mesh and the thickness.", "The cut leaves half of one plane on each side, and a face that ends in a whole plane can have very different values.", "The cut breaks 32.2 Ca–H (2.57 Å) and 5.4 Rh–H (1.81 Å) bonds per nm², for the two new faces together.", "The slab's two sides differ, so its energy and stress are their means, and any pair of numbers is in the order of the terminations.", "The slab is bare and stoichiometric. A learned potential (PET-OMat) chose its cut and starting positions, from which r²SCAN relaxed it, with its middle held. A reconstruction may have been missed, and no other thickness was tried."], "caution": "Some of these results are doubtful; see the notes after them.", "structure": {"cell": {"a": 7.26}, "sites": [["Ca", "8c", 0.25, 0.25, 0.25], ["Rh", "6b", 0, 0.5, 0.5], ["H", "12d", 0.25, 0, 0.5], ["H", "12e", 0.2669, 0, 0]], "relaxed_in": "r²SCAN", "starting_structure": "a calculated one from the Materials Project", "slab": {"atoms": 38, "thickness_A": 10.3, "surface_cell": {"a": 6.29, "b": 6.29, "gamma": 109.5}}}, "values": {"mean_surface_energy_J_per_m2": 0.89, "work_function_eV": [3.92, 3.26], "mean_tensile_surface_stress_averaged_over_directions_N_per_m": 1.3, "outer_atoms_move_out_from_slab_middle_A": [{"H": -0.21}, {"H": -0.24}]}, "ground_state": {"method": "r²SCAN", "program": "dft", "energy_above_hull_meV_per_atom": 0, "magnetic_order": "none"}, "notes_on_the_results": {"notes": ["Those differ slightly, which adds to the error of any difference between the runs, and can by itself fail a check.", "Another cut of this face gives 0.89 J/m², as the mean of its two sides."]}, "run_times": {"this_property": ["The learned potential PET-OMat, first guess at the structure, which DFT may not use (19 atoms): 10 s on 4 vCPUs (AMD EPYC).", "The learned potential PET-OMat, screening and relaxations of candidate slabs, 4 runs: from 44 s (at most 112 atoms, 1 face) to 3.8 min (at most 112 atoms, 5 faces) on 16 vCPUs (AMD EPYC), summing to 7.9 min.", "r²SCAN relaxation in a fixed cell, 5 runs (cell with vacuum): from 32 s (38 atoms, 36 k-points, 5 steps) to 1.7 min (76 atoms, 24 k-points, 7 steps) on 16 vCPUs (AMD EPYC), summing to 4.9 min.", "r²SCAN single point, 7 runs: from 19 s (19 atoms, 1,053 k-points) to 2.4 min (76 atoms, 54 k-points, cell with vacuum) on 16 vCPUs (AMD EPYC), summing to 7.3 min.", "r²SCAN single point (57 atoms, 64 k-points, cell with vacuum): 1.7 min on 16 vCPUs (Intel Xeon).", "Together these used 5.9 vCPU-hours.", "These runs were for 5 cuts of its faces together."]}}